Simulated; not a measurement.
{"title": "Cl* + H* → HCl(g), at neighbouring atoms of two dimers in one row (Ge–Cl and Ge–H) on otherwise H-covered Ge(001)-2×1, strained by −3.0% in its plane", "sort": "recombinative desorption", "process": "epitaxy on Ge from the vapour, or its doping, pretreatment or contamination", "equation": "Cl* + H* → HCl(g)", "surface": "H-covered Ge(001)-2×1, strained by −3.0% in its plane: rows of dimers, eight to a cell. Each dangling bond bears H, except at the reacting site. The site is neighbouring atoms of two dimers in one row (Ge and Ge), of which the first bears Cl and the second H. In the equation, * marks a group on the surface.", "series": [{"series": "recombinative desorption, as the strain changes (reaction: Cl* + H* → HCl(g); crystal: Ge; face: (001)-2×1; cover of the other sites: H; at neighbouring atoms of two dimers in one row (Ge–Cl and Ge–H))", "what_changes": "the strain", "here": "strained by −3.0% in its plane"}, {"series": "recombinative desorption, as the crystal changes (reaction: Cl* + H* → HCl(g); face: (001)-2×1; cover of the other sites: H; site: neighbouring atoms of two dimers in one row; strain: strained by −3.0% in its plane)", "what_changes": "the crystal", "here": "Ge, at neighbouring atoms of two dimers in one row (Ge–Cl and Ge–H)"}, {"series": "recombinative desorption, as the reaction changes (crystal: Ge; face: (001)-2×1; cover of the other sites: H; site: neighbouring atoms of two dimers in one row; strain: strained by −3.0% in its plane)", "what_changes": "the reaction", "here": "Cl* + H* → HCl(g), at neighbouring atoms of two dimers in one row (Ge–Cl and Ge–H)"}, {"series": "recombinative desorption, as the site changes (reaction: Cl* + H* → HCl(g); crystal: Ge; face: (001)-2×1; cover of the other sites: H; strain: strained by −3.0% in its plane)", "what_changes": "the site", "here": "at neighbouring atoms of two dimers in one row (Ge–Cl and Ge–H)"}, {"series": "recombinative desorption, as the cover of the other sites changes (reaction: Cl* + H* → HCl(g); crystal: Ge; face: (001)-2×1; strain: strained by −3.0% in its plane; at neighbouring atoms of two dimers in one row (Ge–Cl and Ge–H))", "what_changes": "the cover of the other sites", "here": "H"}], "method": {"slab": "The slab has 7 atomic layers, and was built, before its strain, at the bulk's r²SCAN+rVV10 lattice constants. Its lowest two layers are held, as is the underside's ending of H. The top's reconstruction and cover were chosen, and weren't tested against others. For this record DFT relaxed all but the 64 held atoms of the slab's 160 (Ge₁₁₂H₄₇Cl), in a periodic cell of 15.52 by 15.52 Å at 90° (2.41 nm²) that is 25 Å high.", "dft": "Plane-wave PAW DFT in our DFT code, with a cutoff of 510 eV (around which the plane waves fade out), the single k-point (0.25, 0.25), Gaussian smearing of 0.02 eV and a dipole correction. Each gas is one molecule in a box, at the same cutoff. Structures were converged on r²SCAN+rVV10's own forces, to 0.03 eV/Å unless a doubt says otherwise, by our optimiser, in which a learned potential only chooses the next point. Each energy is then a single point with a search for lower electronic states, magnetic ones included. The values in HSE06-D3(BJ), rev-vdW-DF2 and RPBE are such single points on r²SCAN+rVV10's structures, and not those methods' own minima or saddles. RPBE has no dispersion term, so can put a state that dispersion binds, as it does a large adsorbed molecule, far too high.", "search": "Paths were searched with the potential PET-MAD (PET-MAD-S 1.6, learned from r²SCAN without spin), with D3(BJ) added. From 1 choice of reacting atoms it relaxed 283 poses with the bonds half made, tried to climb from 1 of them to saddles, and drove the bonds from 30 other starts, and found 31 paths, repeats included. 2 of the lowest paths were then tried in DFT. The record gives one that runs downhill from the gas if there is one, and otherwise the lowest, preferring those without side reactions. Each saddle has a negative curvature in DFT, and was followed down on both sides. A lower path, or another reaction altogether, may exist.", "clusters": "A value “on a cluster” is the slab's in HSE06-D3(BJ), plus the named method's less HSE06-D3(BJ)'s on H15ClGe9, which is cut from each structure around the reacting atoms, with H on its 12 cut bonds. A gas is its own cluster. Those runs are our DFT code's, all-electron and scalar-relativistic, with the functionals in x2c-TZVPPall with added diffuse functions, and with no counterpoise correction. Whatever the cluster leaves out, such as most of a molecule's binding by dispersion, stays the hybrid's. As a test of the cut, the change from r²SCAN+rVV10 to HSE06-D3(BJ) in the barrier differs by 0.01 eV between cluster and slab, or 0% of that value.", "zero_point_terms": "They are harmonic, from the vibrations of 11 atoms at and around the reacting bonds, with all the others held. Each is for r²SCAN+rVV10's own states, and needn't suit a method whose value is between others."}, "known_errors": ["This sort of step missed our check against measurements. Against 6 measured barriers to the desorption of H₂ from Si, Ge and diamond, and of HCl and HBr from Ge, with zero-point terms added and the lowest of our mechanisms for each, r²SCAN+rVV10 was off by 0.33 eV on average (15% of their mean size), and too high in 4. On the same structures the error was 0.34 eV (15%) in HSE06-D3(BJ), 0.43 eV (19%) in rev-vdW-DF2, 0.49 eV (21%) in RPBE. Of 8 differences over 0.3 eV between those cases, r²SCAN+rVV10 had the right sign in 8, and was off by 0.63 eV (39%) on average. Most of the references rest on desorption peaks with an assumed prefactor, and are uncertain by about 15%. The largest misses, on diamond, are each for one mechanism. ", "In 94 random steps of this kind, a second search with two to four times the tries found a path more than 0.1 eV lower, or one with no barrier, in 6, where barriers averaged 1.0 eV. Six slower ones hadn't ended, and neither search can find a mechanism that wasn't among its routes.", "On our structures, mostly of non-metals, VASP's single points repeated 133 of r²SCAN+rVV10's barriers to 0.008 eV on average (1% of their mean size), and 159 reaction energies to 0.012 eV (1%). A finer k-mesh moved such values by under 0.01 eV on average (under 1%), and by 0.17 eV at most.", "Energies are electronic ones, extrapolated to no smearing, with no zero-point, thermal or entropy terms and no spin–orbit coupling. They hold for this slab and coverage, and the slab's size wasn't varied for this case."], "doubts": ["Some of these results are doubtful; see the notes after them."], "reacting_bonds": {"site_and_mechanism": "the two groups join and leave", "bonds_to_form": ["Cl160–H159"], "bonds_to_break": ["Ge15–H159"], "bonds_free_to_break_or_stay": ["Ge11–Cl160"]}, "outcome": "One saddle was found on the path. The path's largest rise is from the surface before the step to the products apart.", "values": [{"quantity": "barrier", "definition": "The energy of the saddle less that of the surface before the step.", "eV": {"r²SCAN+rVV10": 2.04, "HSE06-D3(BJ)": 2.01, "rev-vdW-DF2": 1.62, "RPBE": 1.64, "ωB97M-V on a cluster": 2.07}, "agreement": "The slab's 3 methods with dispersion span 0.42 eV, or 21% of r²SCAN+rVV10's value.", "zero_point_term_to_add_eV": {"r²SCAN+rVV10": -0.03}}, {"quantity": "reverse barrier", "definition": "The energy of the saddle less that of the path's end.", "eV": {"r²SCAN+rVV10": 0.01, "HSE06-D3(BJ)": 0.01, "rev-vdW-DF2": 0.02, "RPBE": 0.01, "ωB97M-V on a cluster": 0.01}, "agreement": "The slab's 3 methods with dispersion span 0.01 eV.", "zero_point_term_to_add_eV": {"r²SCAN+rVV10": -0.01}}, {"quantity": "largest rise", "definition": "Each method's own largest rise from one state to a later one, between the reactants and the products, among the states that it calculated. In r²SCAN+rVV10 it's from the surface before the step to the products apart.", "eV": {"r²SCAN+rVV10": 2.35, "HSE06-D3(BJ)": 2.35, "rev-vdW-DF2": 1.9, "RPBE": 1.64, "ωB97M-V on a cluster": 2.44}, "agreement": "The slab's 3 methods with dispersion span 0.45 eV, or 19% of r²SCAN+rVV10's value.", "zero_point_term_to_add_eV": {"r²SCAN+rVV10": -0.06}}, {"quantity": "reaction energy", "definition": "The energy of the products apart less that of the surface before the step. It's negative where the step releases energy. The surface after is the lowest of 3 relaxed forms.", "eV": {"r²SCAN+rVV10": 2.35, "HSE06-D3(BJ)": 2.35, "rev-vdW-DF2": 1.9, "RPBE": 1.62, "ωB97M-V on a cluster": 2.44}, "agreement": "The slab's 3 methods with dispersion agree on the sign, and span 0.45 eV, or 19% of r²SCAN+rVV10's value. RPBE, without dispersion, has the same sign as r²SCAN+rVV10.", "zero_point_term_to_add_eV": {"r²SCAN+rVV10": -0.06}}, {"quantity": "reaction energy before anything leaves", "definition": "The energy of the path's end less that of the surface before the step.", "eV": {"r²SCAN+rVV10": 2.02, "HSE06-D3(BJ)": 1.99, "rev-vdW-DF2": 1.6, "RPBE": 1.63, "ωB97M-V on a cluster": 2.05}, "agreement": "The slab's 3 methods with dispersion agree on the sign, and span 0.42 eV, or 21% of r²SCAN+rVV10's value. RPBE, without dispersion, has the same sign as r²SCAN+rVV10.", "zero_point_term_to_add_eV": {"r²SCAN+rVV10": -0.02}}, {"quantity": "desorption energy of what leaves", "definition": "The energy of the products apart less that of the path's end. It includes the surface's relaxation afterwards, and no barrier to it was searched for.", "eV": {"r²SCAN+rVV10": 0.33, "HSE06-D3(BJ)": 0.36, "rev-vdW-DF2": 0.29, "RPBE": -0.01, "ωB97M-V on a cluster": 0.39}, "agreement": "The slab's 3 methods with dispersion agree on the sign, and span 0.07 eV, or 21% of r²SCAN+rVV10's value.", "zero_point_term_to_add_eV": {"r²SCAN+rVV10": -0.04}}], "rate_constants": {"about": "log₁₀ of rates in s⁻¹ over one saddle at one site, by harmonic transition-state theory. Each takes its method's energies, and r²SCAN+rVV10's quantum vibrations of the atoms that the zero-point terms cover, with those under 50 cm⁻¹ raised to that. The spread is that of the methods with dispersion. It isn't the whole error, since tunnelling, other paths, anharmonic motion and the other atoms' entropy are left out. None is given where a barrier is too low for the theory, or from a molecule that the method binds by under 3kT. They haven't been checked against measurements, and aren't rates of growth or etching.", "tables": [{"of": "From the surface before the step over the saddle. The products lie above this saddle, so the whole step can be far slower.", "rates": [{"celsius": 300, "log10_per_second": {"r²SCAN+rVV10": -3.5, "HSE06-D3(BJ)": -3.2, "rev-vdW-DF2": 0.2, "RPBE": 0.0, "ωB97M-V on a cluster": -3.7}, "spread_in_decades": 3.9}, {"celsius": 400, "log10_per_second": {"r²SCAN+rVV10": -0.8, "HSE06-D3(BJ)": -0.6, "rev-vdW-DF2": 2.3, "RPBE": 2.2, "ωB97M-V on a cluster": -1.0}, "spread_in_decades": 3.3}, {"celsius": 500, "log10_per_second": {"r²SCAN+rVV10": 1.2, "HSE06-D3(BJ)": 1.4, "rev-vdW-DF2": 3.9, "RPBE": 3.8, "ωB97M-V on a cluster": 1.0}, "spread_in_decades": 2.9}]}]}, "notes": ["Where two minima follow each other on the path, the saddle between them wasn't located. They can differ in conformation or in bonding."], "states": {"about": "All of these are r²SCAN+rVV10's, unless a key names another method. An atom's number is its place in the cell, and a bonded neighbour is any atom within about 1.3 times the sum of the covalent radii, which at a saddle can be a mere contact. Energies count from the surface before the step, with any arriving gas far away. An imaginary wavenumber is from DFT's curvature along a direction that the optimiser's model gave, so its size is a lower limit. Stiff vibrations are the harmonic ones above 1300 cm⁻¹, of the atoms around the reacting bonds alone. Bader's charges are left out where their basins were doubtful, and on a slab with covalent bonds between like atoms, where their signs can mislead. Löwdin's are on another scale, and are too positive by the electrons that their orbitals miss, as their mean shows. A slab's gap and edges are those of the whole thin slab at its k-points, surface states and underside included, so they aren't the material's own. Those points omit Γ, so they can overstate even the slab's gap, and serve only to compare states. Where a molecule has no bound empty level, its LUMO is a state of its box. The dipole is the whole cell's, and is positive where its positive end is on top.", "in_order": [{"state": "the surface before the step", "is": "a minimum", "energy_eV": 0.0, "lengths_Å": {"Cl160–H159": 3.92, "Ge15–H159": 1.53, "Ge11–Cl160": 2.19}, "stiff_vibrations_per_cm": [2062, 2071, 2075], "bonded_neighbours_Å": {"Ge11": "Cl160 2.19, Ge23 2.42, Ge27 2.42, Ge12 2.49", "Ge15": "H159 1.53, Ge27 2.41, Ge31 2.42, Ge16 2.48", "H159": "Ge15 1.53", "Cl160": "Ge11 2.19"}, "loewdin_charges_e": {"Ge11": 0.31, "Ge15": 0.11, "H159": -0.01, "Cl160": -0.27, "mean of all atoms": 0.03}, "gap_eV": {"r²SCAN+rVV10": 1.77, "HSE06-D3(BJ)": 2.16}, "band_edges_from_the_vacuum_eV": {"r²SCAN+rVV10": {"highest_filled": -5.1, "lowest_empty": -3.33}, "HSE06-D3(BJ)": {"highest_filled": -5.28, "lowest_empty": -3.12}}, "dipole_e_Å": 0.03}, {"state": "the path's start", "is": "a minimum", "energy_eV": 0.0, "lengths_Å": {"Cl160–H159": 3.92, "Ge15–H159": 1.53, "Ge11–Cl160": 2.19}}, {"state": "the saddle", "is": "a saddle", "energy_eV": 2.04, "lengths_Å": {"Cl160–H159": 1.29, "Ge15–H159": 4.1, "Ge11–Cl160": 2.86}, "angles_deg": {"Ge15–H159–Cl160": 95, "Ge11–Cl160–H159": 90}, "imaginary_wavenumber_per_cm": 134, "stiff_vibrations_per_cm": [2025, 2059, 2872], "bonded_neighbours_Å": {"Ge11": "Ge23 2.40, Ge27 2.40, Ge12 2.49", "Ge15": "Ge27 2.48, Ge31 2.50, Ge16 2.57", "H159": "Cl160 1.29", "Cl160": "H159 1.29"}, "loewdin_charges_e": {"Ge11": 0.2, "Ge15": -0.13, "H159": 0.28, "Cl160": -0.06, "mean of all atoms": 0.03}, "gap_eV": {"r²SCAN+rVV10": 1.17, "HSE06-D3(BJ)": 1.55}, "dipole_e_Å": 0.29}, {"state": "intermediate 1", "is": "a minimum", "energy_eV": 2.03, "lengths_Å": {"Cl160–H159": 1.29, "Ge15–H159": 4.66, "Ge11–Cl160": 2.89}}, {"state": "the path's end", "is": "a minimum", "energy_eV": 2.02, "lengths_Å": {"Cl160–H159": 1.3, "Ge15–H159": 5.92, "Ge11–Cl160": 2.85}, "stiff_vibrations_per_cm": [2025, 2062, 2718], "bonded_neighbours_Å": {"Ge11": "Ge23 2.40, Ge27 2.40, Ge12 2.49", "Ge15": "Ge27 2.48, Ge31 2.50, Ge16 2.57", "H159": "Cl160 1.30", "Cl160": "H159 1.30"}, "loewdin_charges_e": {"Ge11": 0.21, "Ge15": -0.12, "H159": 0.27, "Cl160": -0.06, "mean of all atoms": 0.03}, "gap_eV": {"r²SCAN+rVV10": 1.2, "HSE06-D3(BJ)": 1.58}, "dipole_e_Å": 0.28}, {"state": "the surface after the step", "is": "a minimum", "stiff_vibrations_per_cm": [2028, 2062], "bonded_neighbours_Å": {"Ge11": "Ge27 2.47, Ge23 2.49, Ge12 2.57", "Ge15": "Ge27 2.39, Ge31 2.39, Ge16 2.49"}, "loewdin_charges_e": {"Ge11": -0.1, "Ge15": 0.19, "mean of all atoms": 0.03}, "gap_eV": {"r²SCAN+rVV10": 0.83, "HSE06-D3(BJ)": 1.19}, "band_edges_from_the_vacuum_eV": {"r²SCAN+rVV10": {"highest_filled": -4.95, "lowest_empty": -4.13}, "HSE06-D3(BJ)": {"highest_filled": -5.11, "lowest_empty": -3.92}}, "dipole_e_Å": 0.17}, {"state": "the leaving gas", "is": "a molecule of HCl", "lengths_Å": {"Cl160–H159": 1.28}, "stiff_vibrations_per_cm": [2969], "bonded_neighbours_Å": {"H159": "Cl160 1.28", "Cl160": "H159 1.28"}, "loewdin_charges_e": {"H159": 0.28, "Cl160": -0.19, "mean of all atoms": 0.05}, "homo_lumo_gap_eV": {"r²SCAN+rVV10": 7.77, "HSE06-D3(BJ)": 8.29}}]}, "structures": {"about": "Positions in Å of the reacting groups and the atoms that hold them, with the vacuum along +z. The slab is periodic in its plane, so two bonded atoms may be printed a cell apart. The minima and saddles are r²SCAN+rVV10's.", "the path's start": "Ge11 8.49 7.76 15.48; Ge12 10.97 7.76 15.55; Ge15 8.46 11.65 15.56; Ge16 10.94 11.64 15.56; Ge23 7.84 5.79 14.23; Ge27 7.84 9.73 14.23; Ge31 7.86 13.58 14.24; H159 7.87 11.64 16.98; Cl160 7.65 7.76 17.50", "the saddle": "Ge11 8.55 7.84 15.14; Ge12 11.01 7.78 15.51; Ge15 8.28 11.68 16.03; Ge16 10.82 11.66 15.63; Ge23 7.83 5.76 14.19; Ge27 7.83 9.97 14.28; Ge31 7.88 13.45 14.32; H159 6.28 8.32 17.25; Cl160 7.32 7.73 17.72", "the path's end": "Ge11 8.55 7.85 15.14; Ge12 11.01 7.78 15.50; Ge15 8.28 11.69 16.04; Ge16 10.82 11.66 15.63; Ge23 7.84 5.78 14.14; Ge27 7.81 9.98 14.31; Ge31 7.88 13.46 14.33; H159 7.64 5.97 17.41; Cl160 7.57 7.22 17.74"}, "notes_on_the_results": {"doubts": ["Another proposed path, which might be lower, came to nothing in DFT. The path has a hump, at which no saddle was found.", "At the saddle none of the step's own bonds is clearly forming or breaking: each is either well beyond a bond's length or little changed by the unstable mode, in which H159 moves most. So it's either a very loose saddle or that of another motion on the way, such as a group's turning. Values that rest on it are this path's, and a better path may lie lower."]}, "run_times": ["relaxations with the learned potential PET-MAD and D3(BJ) (160 atoms): 24 s on 8 vCPUs (AMD EPYC).", "search for the step's paths with the learned potential PET-MAD and D3(BJ), 2 runs (160 atoms): 442 to 1,799 s each on 16 vCPUs (AMD EPYC).", "r²SCAN+rVV10 relaxation in our DFT code, with the learned potential PET-MAD choosing the steps, 7 runs (158 to 160 atoms): 109 to 1,062 s each on 16 vCPUs (AMD EPYC, Intel Xeon).", "r²SCAN+rVV10 single point in our DFT code, with a search for lower electronic states, 11 runs (158 to 160 atoms): 242 to 698 s each on 16 vCPUs (AMD EPYC).", "r²SCAN+rVV10 search for saddles and their ends in our DFT code, with the learned potential PET-MAD choosing the steps, 2 runs (160 atoms): 9,535 to 26,698 s each on 16 vCPUs (AMD EPYC).", "search for the lowest product with the learned potential PET-MAD and D3(BJ) (160 atoms): 197 s on 16 vCPUs (AMD EPYC).", "r²SCAN+rVV10 relaxation of a molecule in our DFT code, with the learned potential PET-MAD choosing the steps, 2 runs (2 atoms): 18 to 28 s each on 8 vCPUs (AMD EPYC, Intel Xeon).", "r²SCAN+rVV10 single point of a molecule in our DFT code, with a search for lower electronic states, 2 runs (2 atoms): 21 to 38 s each on 8 vCPUs (Intel Xeon).", "rev-vdW-DF2 single point of a molecule in our DFT code, with a search for lower electronic states, 2 runs (2 atoms): 16 to 39 s each on 8 vCPUs (AMD EPYC, Intel Xeon).", "RPBE single point of a molecule in our DFT code, with a search for lower electronic states, 2 runs (2 atoms): 9 to 23 s each on 8 vCPUs (AMD EPYC, Intel Xeon).", "HSE06-D3(BJ) single point of a molecule in our DFT code, with a search for lower electronic states, 2 runs (2 atoms): 18 to 45 s each on 8 vCPUs (AMD EPYC, Intel Xeon).", "rev-vdW-DF2 single point in our DFT code, with a search for lower electronic states, 2 runs (158 to 160 atoms): 129 to 148 s each on 16 vCPUs (AMD EPYC).", "RPBE single point in our DFT code, with a search for lower electronic states, 2 runs (158 to 160 atoms): 285 to 623 s each on 16 vCPUs (AMD EPYC, Intel Xeon).", "a run of our DFT code that needed more memory, 2 runs (158 to 160 atoms): 651 to 1,300 s each on 16 vCPUs (Intel Xeon).", "HSE06-D3(BJ) single point in our DFT code, with a search for lower electronic states, 2 runs (158 to 160 atoms): 991 to 1,759 s each on 32 vCPUs (AMD EPYC 9755, Intel Xeon).", "r²SCAN+rVV10 force constants by finite differences in our DFT code, 4 runs (158 to 160 atoms): 1,206 to 3,132 s each on 16 vCPUs (AMD EPYC, AMD EPYC 9755, Intel Xeon).", "r²SCAN+rVV10 force constants by finite differences in our DFT code, 2 runs (2 atoms): 34 to 109 s each on 8 vCPUs (AMD EPYC, Intel Xeon).", "rev-vdW-DF2 single points on 3 structures in our DFT code, with a search for lower electronic states (160 atoms): 613 s on 16 vCPUs (AMD EPYC).", "RPBE single points on 3 structures in our DFT code, with a search for lower electronic states (160 atoms): 308 s on 16 vCPUs (AMD EPYC).", "HSE06-D3(BJ) single points on 3 structures in our DFT code, with a search for lower electronic states (160 atoms): 139 s on one H100.", "single points of a molecule or a capped cluster in HSE06-D3(BJ), ωB97M-V, r²SCAN+rVV10, in a triple-zeta basis, in our DFT code, 3 runs (25 atoms): 31 to 55 s each on 16 vCPUs (AMD EPYC, Intel Xeon).", "single points of a molecule or a capped cluster in HSE06-D3(BJ), ωB97M-V, r²SCAN+rVV10, in a triple-zeta basis, in our DFT code, 2 runs (2 to 23 atoms): 5 to 91 s each on 8 vCPUs (AMD EPYC, Intel Xeon)."]}